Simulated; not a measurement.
{"formula": "GaZr4S8", "space_group": "R-3m", "property": "orbital make-up of the electronic states", "method": {"name": "r²SCAN+rVV10, with Löwdin's projections of the states", "program": "our DFT code", "known_error": "In our tests on 61 crystals, our DFT code and VASP agreed within 0.05 eV on a centre and 1 point on a share nine times in ten, but another choice of orbitals often changes a share by 10 to 60% of itself, and typically moves a centre by 0.1 eV, or by 0.3 for an early metal's d and 0.7 for a metal's p."}, "notes": ["Our DFT code projects the states on free atoms' orbitals, made orthogonal by Löwdin's method, and our own script averages over energy, so counts and shares are approximate.", "A shell's centre is the mean energy of the middle 80% of its filled states, over all its element's atoms, and its marks are the means around their 10% and 90% points. Its count includes its share of the bonds, so a formally empty shell has one too.", "Energies are from the Fermi level, and states are counted down to −17 eV. A shell may have gaps between its marks, so its centre is a mean and needn't be a level. Weight in a distant band can pull a mark far out, and the centre too.", "Densities of states are of both spins, and are converged to about 5%, except beside narrow peaks and in dips. Those at the Fermi level are averaged over about 0.1 eV, so beside a steep edge they take in its tail.", "The rest of the states lies in shells that aren't named, such as most elements' outer s, or in no orbital, as between the atoms. Most metals' empty p shells aren't projected on, so their neighbours' counts and shares take in part of that weight."], "structure": {"cell": {"a": 7.251, "c": 19.634}, "sites": [["Ga", "3a", 0, 0, 0], ["Zr", "3b", 0, 0, 0.5], ["Zr", "9d", 0.5, 0, 0.5], ["S", "6c", 0, 0, 0.2417], ["S", "18h", 0.1656, 0.8344, 0.0895]], "relaxed_in": "r²SCAN+rVV10", "starting_structure": "a calculated one from the Alexandria database"}, "values": {"filled_shells": {"Ga 4s": {"electrons_per_atom": 1.7, "centre_eV": -4.37, "lower_mark_eV": -9.2, "upper_mark_eV": -1.1}, "Ga 4p": {"electrons_per_atom": 1.2, "centre_eV": null, "lower_mark_eV": null, "upper_mark_eV": -4.0}, "Zr 4d": {"electrons_per_atom": 2.7, "centre_eV": null, "lower_mark_eV": null, "upper_mark_eV": -1.3}, "S 3p": {"electrons_per_atom": 4.6, "centre_eV": -3.93, "lower_mark_eV": -5.5, "upper_mark_eV": -2.4}}, "states_at_the_fermi_level_per_eV_per_atom": 0.3, "mean_states_per_eV_per_atom_in_ranges_from_the_fermi_level": {"−1.5 to 0 eV": 0.14, "−0.3 to 0 eV": 0.21, "0 to 0.3 eV": 0.4, "0 to 1.5 eV": 0.54}, "shares_at_the_fermi_level_percent": {"Zr 4d": 72, "S 3p": 19, "Ga 4s": 2, "the rest": 7}, "states_at_the_fermi_level_per_eV_per_atom_of_its_element": {"Ga 4s": 0.083, "Ga 4p": 0.017, "Zr 4d": 0.7, "S 3p": 0.091}}, "ground_state": {"method": "r²SCAN+rVV10", "program": "our DFT code", "energy_above_hull_meV_per_atom": 57, "magnetic_order": "none"}, "notes_on_the_results": {"notes": ["Part of Ga 4p lies far down, among the s bands, which pull its lower mark down to −13.9 eV, and can pull its centre too, which comes out at −7.41 eV, so neither is given as a value.", "Part of Zr 4d lies far down, among the s bands, which pull its lower mark down to −11.0 eV, and can pull its centre too, which comes out at −4.47 eV, so neither is given as a value.", "Within 1.5 eV of the Fermi level the density of states, per eV and atom and averaged over about 0.1 eV, is highest (0.78) at +0.65 eV. Within 1.5 eV of the Fermi level it is lowest (0.038) at −0.60 eV.", "The remaining notes are on the crystal's structure and ground state.", "Another structure of this formula, one built by analogy with a form of GaTi₄S₈, in space group F-43m, lies 15 meV per atom below the crystal."]}, "run_times": {"this_property": ["Our DFT code, r²SCAN+rVV10 single point with density of states (13 atoms, 6×6×6 k-mesh, 11×11×11 k-mesh for the density of states): 26 s on 16 vCPUs (AMD EPYC)."]}}